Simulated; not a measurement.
{"formula": "C11H11Br2N2Sb", "space_group": "P2_1/m", "property": "orbital make-up of the electronic states", "method": {"name": "r²SCAN+rVV10, with Löwdin's projections of the states", "program": "our DFT code", "known_error": "In our tests on 61 crystals, our DFT code and VASP agreed within 0.05 eV on a centre and 1 point on a share nine times in ten, but another choice of orbitals often changes a share by 10 to 60% of itself, and typically moves a centre by 0.1 eV, or by 0.3 for an early metal's d and 0.7 for a metal's p."}, "notes": ["Our DFT code projects the states on free atoms' orbitals, made orthogonal by Löwdin's method, and our own script averages over energy, so counts and shares are approximate.", "A shell's centre is the mean energy of the middle 80% of its filled states, over all its element's atoms, and its marks are the means around their 10% and 90% points. Its count includes its share of the bonds, so a formally empty shell has one too.", "What a shell has below the lowest energy that is counted, as in the 2s bands of N, O and F, is left out, so its count can be short.", "Energies are from the valence-band top, and states are counted down to −12 eV, or −17 for Sb 5s. A shell may have gaps between its marks, so its centre is a mean and needn't be a level. Weight in a distant band can pull a mark far out, and the centre too.", "The shares of the highest filled and the lowest empty state are means over any states that are degenerate with them. Those within 0.3 eV can differ, since a flatter band nearby can outweigh that state.", "The rest of the states lies in shells that aren't named, such as most elements' outer s, or in no orbital, as between the atoms.", "These states are calculated without spin–orbit coupling, which would split Br 4p and Sb 5p.", "The remaining notes are on the crystal's structure and ground state.", "In a crystal of molecules, the gap in r²SCAN+rVV10 was typically 35 to 45% narrower than by G₀W₀ in our tests."], "values": {"filled_shells": {"N 2p": {"electrons_per_atom": 3.4, "centre_eV": -5.2, "lower_mark_eV": -9.9, "upper_mark_eV": -2.2}, "H 1s": {"electrons_per_atom": 0.7, "centre_eV": -5.83, "lower_mark_eV": -9.6, "upper_mark_eV": -3.5}, "C 2p": {"electrons_per_atom": 2.8, "centre_eV": -5.22, "lower_mark_eV": -9.4, "upper_mark_eV": -1.9}, "Sb 5s": {"electrons_per_atom": 1.8, "centre_eV": -6.97, "lower_mark_eV": -11.8, "upper_mark_eV": -0.1}, "Sb 5p": {"electrons_per_atom": 2.0, "centre_eV": -2.66, "lower_mark_eV": -5.7, "upper_mark_eV": -0.4}, "Br 4p": {"electrons_per_atom": 5.6, "centre_eV": -1.1, "lower_mark_eV": -2.4, "upper_mark_eV": -0.4}}, "shares_within_0.3_eV_of_the_valence_band_top_percent": {"Br 4p": 52, "Sb 5s": 15, "Sb 5p": 14, "C 2p": 7, "N 2p": 7, "H 1s": 1, "the rest": 4}, "shares_within_0.3_eV_of_the_conduction_band_bottom_percent": {"C 2p": 71, "N 2p": 24, "Sb 5p": 1, "the rest": 4}, "shares_of_the_highest_filled_state_percent": {"Br 4p": 50, "Sb 5p": 16, "Sb 5s": 15, "C 2p": 9, "N 2p": 6, "H 1s": 1, "the rest": 3}, "shares_of_the_lowest_empty_state_percent": {"C 2p": 71, "N 2p": 23, "Br 4p": 1, "the rest": 4}}, "structure": {"cell": {"a": 5.639, "b": 16.418, "c": 6.989, "beta": 97.15}, "sites": [["N", "4f", 0.1374, 0.1683, 0.1591], ["H", "2e", 0.1397, 0.25, 0.628], ["H", "4f", 0.0169, 0.5274, 0.2425], ["H", "4f", 0.0384, 0.6955, 0.2208], ["H", "4f", 0.291, 0.0611, 0.0814], ["H", "4f", 0.2969, 0.5391, 0.5856], ["H", "4f", 0.3138, 0.6885, 0.5717], ["C", "2e", 0.0682, 0.25, 0.7652], ["C", "4f", 0.0001, 0.5382, 0.7518], ["C", "4f", 0.0266, 0.7052, 0.7461], ["C", "4f", 0.1533, 0.0869, 0.1586], ["C", "4f", 0.1729, 0.5753, 0.6564], ["C", "4f", 0.1845, 0.6595, 0.6514], ["Sb", "2e", 0.3733, 0.25, 0.9793], ["Br", "4f", 0.4895, 0.6125, 0.2244]], "relaxed_in": "r²SCAN+rVV10", "starting_structure": "a measured one from the Crystallography Open Database"}, "ground_state": {"method": "r²SCAN+rVV10", "program": "our DFT code", "energy_above_hull_meV_per_atom": 211, "magnetic_order": "none"}, "run_times": {"this_property": ["Our DFT code, r²SCAN+rVV10 single point with density of states (54 atoms, 60 k-points, 320-point k-mesh for the density of states): 1.7 min on 16 vCPUs (AMD EPYC)."]}}